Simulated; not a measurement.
{"material": "amorphous La₀.₇Al₀.₃O₁.₅ on SiGe₃", "family": "amorphous insulators on silicon, germanium and other cubic channels", "design": {"channel": "SiGe3", "host": "La", "guest": "Al", "share": 0.3, "nitrogen": 0}, "what": "one cell of amorphous La₀.₇Al₀.₃O₁.₅", "formula": "Al12La28O60", "method": "Quenched from the melt with the learned potential PET-MAD, which also gave the vibrations, and relaxed with its cell in r²SCAN (our DFT code). The gap with vibrations is from one snapshot, so its difference from the gap at rest is noisy. A gap is at Γ. It passes over one filled level for every 20 anions, and up to as many empty ones that are spread over fewer than ten atoms. The optical permittivity is from r²SCAN in VASP.", "check_against_measurements": {"summary": "This method failed its check, against internal photoemission from one group on 12 channels and photoemission from seven groups on silicon. Between channels, a change in the insulator's conduction edge over the channel's valence edge was 0.68 eV off (root mean square), where 0.5 was allowed and predicting no change gives 0.70. A change of insulator was 0.69 eV off for electrons, against 0.64, and 0.87 for holes, against 0.92. Without silica, both were about twice as far off as predicting no change. Against internal photoemission, the conduction edges of insulators other than silica lay 0.5 eV too low on silicon, on average, and 0.5 eV too high on germanium. Barriers for holes were 0.7 eV too high on average, and Al₂O₃'s and HfO₂'s on silicon 0.9 to 2.3 eV too high. Nine of the alloy channels weren't compared, SiGe among them. The channel's gap, which the barrier for electrons subtracts, is unchecked, as are the density, the permittivity and the bonds.", "properties": {}}, "caveats": ["By our own rule, a cell is partly crystallised if its cations' strongest Bragg peak is over half a perfect crystal's. Glassy ones have 0.15 to 0.4 of it, and some lie between.", "The hybrid's gaps of these glasses can miss those of real films by about 2 eV either way. Silica's is 9.9 eV against a measured 8.9 (Afanas'ev and Stesmans, 2000)."], "quench_ps": 13.8, "partly_crystallised": false, "density_g_cm3": 5.345, "optical_permittivity_zz": 3.713, "gap_ev": {"r2scan": 3.955, "hse06": 4.94, "dielectric_dependent_pbe0": 5.85, "dielectric_dependent_pbe0_with_vibrations": 5.602}, "cations": {"Al": {"anions_around": 4.0, "median_bond_angstrom": 1.768}, "La": {"anions_around": 6.643, "median_bond_angstrom": 2.479}}, "largest_force_left_ev_angstrom": 0.051, "structure_from_learned_potential": {"lattice_angstrom": [[11.699, 0.0, 0.0], [0.0, 11.699, 0.0], [0.0, 0.0, 11.699]], "sites_fractional": [["La", 0.7987, 0.7193, 0.7221], ["La", 0.6057, 0.5736, 0.546], ["O", 0.9062, 0.8716, 0.1128], ["Al", 0.7017, 0.9962, 0.7803], ["Al", 0.7974, 0.96, 0.1617], ["O", 0.0989, 0.7827, 0.3357], ["La", 0.9258, 0.1165, 0.6708], ["Al", 0.4507, 0.1466, 0.8607], ["O", 0.0376, 0.9504, 0.7322], ["O", 0.565, 0.8709, 0.3693], ["La", 0.8544, 0.4988, 0.9557], ["O", 0.4971, 0.2803, 0.9094], ["La", 0.3408, 0.7303, 0.8214], ["Al", 0.8843, 0.219, 0.1342], ["O", 0.5461, 0.3504, 0.2286], ["O", 0.5369, 0.2445, 0.4312], ["O", 0.2071, 0.7005, 0.9755], ["La", 0.4105, 0.285, 0.0929], ["O", 0.8241, 0.0634, 0.8407], ["O", 0.4428, 0.4951, 0.4035], ["La", 0.4456, 0.8585, 0.5385], ["La", 0.8715, 0.4201, 0.3997], ["La", 0.6474, 0.1534, 0.274], ["O", 0.4586, 0.048, 0.5333], ["O", 0.777, 0.6497, 0.0721], ["O", 0.7981, 0.5179, 0.6058], ["O", 0.4332, 0.6536, 0.6508], ["O", 0.0016, 0.5755, 0.4094], ["La", 0.9558, 0.905, 0.9148], ["O", 0.3067, 0.4342, 0.1805], ["La", 0.2191, 0.0414, 0.787], ["O", 0.0263, 0.1959, 0.1708], ["Al", 0.5401, 0.3815, 0.3745], ["O", 0.0819, 0.1837, 0.7745], ["Al", 0.6259, 0.7918, 0.2588], ["La", 0.5543, 0.1964, 0.6254], ["La", 0.6228, 0.7363, 0.9783], ["La", 0.1009, 0.8652, 0.5668], ["O", 0.2797, 0.9091, 0.4353], ["La", 0.7058, 0.2145, 0.9469], ["O", 0.5824, 0.0779, 0.8262], ["O", 0.891, 0.4947, 0.2016], ["La", 0.6719, 0.5109, 0.1826], ["La", 0.7756, 0.8862, 0.4746], ["Al", 0.1054, 0.6207, 0.9022], ["La", 0.3207, 0.1182, 0.4114], ["O", 0.1448, 0.1631, 0.5036], ["O", 0.5716, 0.1432, 0.0985], ["O", 0.9781, 0.6865, 0.8493], ["O", 0.0442, 0.3247, 0.3692], ["O", 0.3013, 0.8556, 0.1906], ["O", 0.718, 0.0201, 0.632], ["O", 0.8872, 0.3064, 0.0148], ["O", 0.5471, 0.6862, 0.1822], ["O", 0.8065, 0.0956, 0.0954], ["O", 0.9339, 0.7537, 0.5812], ["O", 0.3557, 0.1278, 0.2129], ["La", 0.455, 0.9714, 0.105], ["Al", 0.8211, 0.384, 0.6801], ["O", 0.6581, 0.7579, 0.5842], ["O", 0.1842, 0.5638, 0.7817], ["La", 0.3427, 0.6692, 0.1186], ["O", 0.5012, 0.4156, 0.6382], ["O", 0.7539, 0.7322, 0.3161], ["O", 0.2882, 0.8756, 0.6921], ["O", 0.0633, 0.5025, 0.9875], ["La", 0.3208, 0.4999, 0.5967], ["La", 0.9882, 0.119, 0.3622], ["O", 0.3586, 0.084, 0.9606], ["O", 0.9368, 0.4266, 0.7718], ["O", 0.1378, 0.4004, 0.6064], ["O", 0.8683, 0.2912, 0.5695], ["O", 0.7998, 0.0047, 0.3075], ["O", 0.6593, 0.8929, 0.1442], ["O", 0.6693, 0.4586, 0.3902], ["O", 0.7148, 0.8581, 0.8383], ["O", 0.1975, 0.2838, 0.0226], ["O", 0.4561, 0.5963, 0.9483], ["Al", 0.2078, 0.8841, 0.3042], ["La", 0.0194, 0.5692, 0.6308], ["O", 0.3794, 0.1687, 0.7323], ["O", 0.6993, 0.5976, 0.8372], ["O", 0.7107, 0.32, 0.7599], ["O", 0.439, 0.8257, 0.9759], ["La", 0.0949, 0.3925, 0.1573], ["O", 0.1798, 0.6596, 0.5408], ["La", 0.5544, 0.4595, 0.839], ["Al", 0.3156, 0.464, 0.3256], ["La", 0.9182, 0.6955, 0.2189], ["Al", 0.1314, 0.649, 0.3985], ["O", 0.6713, 0.4182, 0.0083], ["O", 0.1238, 0.9776, 0.9542], ["O", 0.2721, 0.3538, 0.4199], ["O", 0.8153, 0.2573, 0.2653], ["Al", 0.1401, 0.3126, 0.4843], ["O", 0.9486, 0.9922, 0.5083], ["O", 0.1428, 0.0193, 0.2867], ["La", 0.1201, 0.3533, 0.8382], ["La", 0.1795, 0.0897, 0.0978], ["O", 0.2366, 0.5901, 0.3133]]}, "structure_after_r2scan": {"lattice_angstrom": [[11.527, 0.088, 0.041], [0.088, 11.749, 0.162], [0.041, 0.162, 11.87]], "sites_fractional": [["La", 0.7944, 0.725, 0.7231], ["La", 0.6085, 0.5736, 0.5427], ["O", 0.9073, 0.8701, 0.1111], ["Al", 0.7034, 0.9992, 0.784], ["Al", 0.7993, 0.9605, 0.1622], ["O", 0.0957, 0.7832, 0.3356], ["La", 0.9303, 0.1164, 0.6701], ["Al", 0.4502, 0.1528, 0.8625], ["O", 0.0422, 0.9497, 0.7324], ["O", 0.5606, 0.8714, 0.3662], ["La", 0.8528, 0.4984, 0.951], ["O", 0.4937, 0.285, 0.9089], ["La", 0.3428, 0.7265, 0.8201], ["Al", 0.8839, 0.2214, 0.1359], ["O", 0.5426, 0.3494, 0.2345], ["O", 0.5411, 0.2406, 0.4333], ["O", 0.2022, 0.701, 0.9681], ["La", 0.4121, 0.2886, 0.0931], ["O", 0.8274, 0.0641, 0.8408], ["O", 0.4387, 0.4942, 0.4033], ["La", 0.4477, 0.8572, 0.5387], ["La", 0.8727, 0.42, 0.4035], ["La", 0.6442, 0.153, 0.2734], ["O", 0.4534, 0.047, 0.5375], ["O", 0.7802, 0.6455, 0.0718], ["O", 0.797, 0.5187, 0.6084], ["O", 0.4353, 0.6462, 0.6564], ["O", 0.9947, 0.5786, 0.4166], ["La", 0.958, 0.9021, 0.914], ["O", 0.3109, 0.4444, 0.1755], ["La", 0.2236, 0.0389, 0.7877], ["O", 0.0278, 0.2008, 0.1734], ["Al", 0.5392, 0.3794, 0.3784], ["O", 0.0863, 0.185, 0.7737], ["Al", 0.6245, 0.7918, 0.2599], ["La", 0.5526, 0.1918, 0.6252], ["La", 0.624, 0.7356, 0.9816], ["La", 0.1047, 0.8659, 0.5675], ["O", 0.2795, 0.9046, 0.4328], ["La", 0.7083, 0.2149, 0.9472], ["O", 0.5835, 0.0824, 0.8294], ["O", 0.897, 0.4926, 0.2069], ["La", 0.6719, 0.5055, 0.1823], ["La", 0.7787, 0.8858, 0.4742], ["Al", 0.1047, 0.6172, 0.8977], ["La", 0.32, 0.1148, 0.4065], ["O", 0.1446, 0.1607, 0.5036], ["O", 0.5733, 0.1449, 0.0975], ["O", 0.975, 0.6833, 0.8446], ["O", 0.0436, 0.3237, 0.3695], ["O", 0.2982, 0.8557, 0.1887], ["O", 0.7174, 0.0193, 0.6367], ["O", 0.8863, 0.3077, 0.0154], ["O", 0.5472, 0.6871, 0.1842], ["O", 0.8111, 0.0972, 0.0976], ["O", 0.9321, 0.7582, 0.5828], ["O", 0.3575, 0.1268, 0.2103], ["La", 0.4553, 0.9709, 0.1024], ["Al", 0.8222, 0.385, 0.6833], ["O", 0.6543, 0.7594, 0.5819], ["O", 0.1853, 0.5591, 0.7804], ["La", 0.341, 0.6717, 0.1138], ["O", 0.5064, 0.4133, 0.6335], ["O", 0.7547, 0.7328, 0.3177], ["O", 0.2894, 0.8729, 0.6904], ["O", 0.0625, 0.5011, 0.9858], ["La", 0.3216, 0.4993, 0.5919], ["La", 0.9873, 0.1203, 0.3614], ["O", 0.3583, 0.0854, 0.9599], ["O", 0.9403, 0.426, 0.7704], ["O", 0.1398, 0.4012, 0.5959], ["O", 0.8637, 0.2915, 0.5753], ["O", 0.8016, 0.0015, 0.3061], ["O", 0.6598, 0.8937, 0.1452], ["O", 0.6681, 0.4577, 0.3901], ["O", 0.7177, 0.8608, 0.843], ["O", 0.2009, 0.2858, 0.025], ["O", 0.4557, 0.5973, 0.9492], ["Al", 0.2067, 0.8827, 0.3039], ["La", 0.0186, 0.5693, 0.6311], ["O", 0.3786, 0.1745, 0.7356], ["O", 0.6976, 0.6012, 0.8392], ["O", 0.7139, 0.3282, 0.771], ["O", 0.4372, 0.8253, 0.9765], ["La", 0.0951, 0.3953, 0.1581], ["O", 0.1805, 0.6599, 0.5382], ["La", 0.5531, 0.4629, 0.8358], ["Al", 0.3148, 0.4624, 0.3212], ["La", 0.9185, 0.6938, 0.2182], ["Al", 0.1263, 0.6493, 0.4002], ["O", 0.6655, 0.4191, 0.0115], ["O", 0.1218, 0.9827, 0.9542], ["O", 0.2754, 0.3431, 0.4081], ["O", 0.8121, 0.2577, 0.2646], ["Al", 0.1435, 0.31, 0.4806], ["O", 0.9477, 0.995, 0.5095], ["O", 0.1422, 0.0195, 0.287], ["La", 0.1234, 0.3496, 0.8419], ["La", 0.1774, 0.0898, 0.097], ["O", 0.2237, 0.582, 0.3126]]}, "run_times": ["r²SCAN and HSE06 on the channel's crystal in our DFT code (8 atoms): 227 s on 16 vCPUs (AMD EPYC).", "melt, quench and vibrations of the glass with PET-MAD, 6 runs (100 atoms): 1,392 to 1,941 s each on 4 vCPUs (AMD EPYC).", "r²SCAN relaxation of the glass in our DFT code, 6 runs (100 atoms): 110 to 1,092 s each on 16 vCPUs (AMD EPYC, Intel Xeon).", "levels of the glass in our DFT code, once with HSE06 and twice with dielectric-dependent PBE0, 6 runs (100 atoms): 223 to 820 s each on 16 vCPUs (AMD EPYC, Intel Xeon).", "melt and quench of the insulator on the channel with PET-MAD, 10 runs (219 atoms): 623 to 1,328 s each on 16 vCPUs (AMD EPYC, Intel Xeon).", "r²SCAN relaxation of the stack in our DFT code, 10 runs (219 atoms): 292 to 923 s each on 16 vCPUs (AMD EPYC, Intel Xeon)."]}